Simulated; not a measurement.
{"formula": "SiC2N6H12F6", "space_group": "C2/m", "property": "band gap", "method": {"name": "HSE06, without phonons or spin–orbit coupling, but for the values that name the coupling", "program": "dft", "known_error": "In our tests on crystals of molecules or rare-gas atoms, HSE06's gap was 2 to 4.6 eV narrower than our G₀W₀'s and 3.8 narrower than one measured band gap, though 0.3 above one edge of absorption."}, "structure": {"cell": {"a": 12.541, "b": 7.257, "c": 5.814, "beta": 114.97}, "sites": [["Si", "2a", 0, 0, 0], ["C", "4i", 0.2771, 0, 0.7273], ["N", "4i", 0.3817, 0, 0.7185], ["N", "8j", 0.2243, 0.1587, 0.7276], ["H", "8j", 0.0735, 0.3799, 0.2566], ["H", "8j", 0.1466, 0.159, 0.7421], ["H", "8j", 0.232, 0.2208, 0.2527], ["F", "4i", 0.1481, 0, 0.1678], ["F", "8j", 0.0131, 0.1656, 0.8073]], "relaxed_in": "r²SCAN+rVV10", "starting_structure": "a measured one from the Crystallography Open Database"}, "values": {"band_gap_eV": 6.73, "gap_type": "direct", "valence_top_at": "Γ", "conduction_bottom_at": "Γ", "least_direct_gap_eV": 6.73, "band_gap_with_spin_orbit_eV": 6.73}, "ground_state": {"method": "r²SCAN+rVV10", "program": "dft", "energy_above_hull_meV_per_atom": 0, "band_gap_eV": 5.65, "magnetic_order": "none"}, "notes_on_the_results": {"notes": ["Spin–orbit coupling doesn't change the gap in r²SCAN on this structure, and so is taken not to change HSE06's.", "The remaining notes are on the crystal's structure and ground state.", "Its volume ends 6% smaller than in the measured structure from which it began. The calculation leaves out thermal and zero-point expansion."]}, "run_times": {"this_property": ["HSE06 single point with band energies (27 atoms, 30 k-points, bands at 5 k-points): 16 s on 16 vCPUs (AMD EPYC).", "r²SCAN single point (27 atoms, 48 k-points): 9 s on 4 vCPUs (AMD EPYC).", "r²SCAN single point (27 atoms, 150 k-points): 8 s on 16 vCPUs (AMD EPYC).", "r²SCAN single point with band energies (27 atoms, 48 k-points, bands at 73 k-points): 8 s on 16 vCPUs (AMD EPYC).", "r²SCAN single point with band energies (27 atoms, 48 k-points, bands at 12 k-points): 9 s on 4 vCPUs (AMD EPYC).", "r²SCAN+SOC single point with band energies (27 atoms, 48 k-points, with a search for the band edges over many further k-points): 13 s on 16 vCPUs (AMD EPYC).", "Together these used 13 vCPU-minutes.", "Of these, the runs added for a study of the band edges with spin–orbit coupling (methods run: r²SCAN, r²SCAN+SOC) used 8.9 vCPU-minutes.", "A calculation may also rest on runs that weren't added for it."]}}